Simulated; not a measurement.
{"formula": "Mg4Ag4Ga3", "space_group": "C2/m", "property": "Bader charges", "method": {"name": "r²SCAN, with Bader's analysis of the density", "program": "our DFT code", "known_error": "In our tests on over 100 crystals, our DFT code's and VASP's mean charges of an element differed by 0.01 e in the median, and by about 0.3 e at most, in perchlorates, where our DFT code's match a calculation with all the electrons."}, "notes": ["Sites are numbered by element in the order of the structure's list, and are given only where an element's atoms differ by 0.05 e or more.", "A Bader charge is not an oxidation state: in a salt it's usually smaller, and in an alloy it also counts how the atoms share the space.", "Our own script averages the atoms' charges, and gives any maximum of the density on a bond between two like atoms of a non-metal or metalloid to those atoms.", "Electrons between the atoms, as in an electride, count as an atom's unless the density has a maximum there."], "caution": "The crystal's structure or ground state is in some doubt; see the notes after the results.", "structure": {"cell": {"a": 28.096, "b": 4.536, "c": 3.093, "beta": 91.76}, "sites": [["Mg", "4i", 0.1772, 0, 0.7061], ["Mg", "4i", 0.4456, 0, 0.3444], ["Ag", "4i", 0.0918, 0, 0.1757], ["Ag", "4i", 0.2667, 0, 0.2502], ["Ga", "2a", 0, 0, 0], ["Ga", "4i", 0.3536, 0, 0.7998]], "relaxed_in": "r²SCAN", "starting_structure": "a calculated one from the Alexandria database"}, "values": {"mean_charges_e": {"Mg": 1.54, "Ag": -0.91, "Ga": -0.84}, "charges_of_unlike_sites_e": {"Mg1": 1.57, "Mg2": 1.52, "Ag1": -1.14, "Ag2": -0.68, "Ga1": -1.08, "Ga2": -0.73}, "mean_basin_volumes_Å3": {"Mg": 6.6, "Ag": 24.0, "Ga": 24.9}}, "ground_state": {"method": "r²SCAN", "program": "our DFT code", "energy_above_hull_meV_per_atom": 33, "magnetic_order": "none"}, "notes_on_the_results": {"notes": ["The remaining notes are on the crystal's structure and ground state.", "The crystal's relaxation moved far from the starting structure.", "The crystal's relaxation began in space group P-1 with 11 atoms in the primitive cell, and ended within 0.03 Å of the higher symmetry of space group C2/m."]}, "run_times": {"this_property": ["Our DFT code, r²SCAN single point with Bader charges (11 atoms, 468 k-points): 14 s on 16 vCPUs (AMD EPYC)."]}}